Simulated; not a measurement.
{"pair": "B–Se", "atomic_numbers": [5, 34], "series": ["Short-range repulsion between B and another atom", "Short-range repulsion between Se and another atom"], "about": "The energy of two neutral atoms as they're pushed together, over that of the separate atoms in the same method. It sets how an ion scatters and slows in plasma etching, sputtering and implantation. Each value is that of the lowest electronic state found with the nuclei at rest. A real collision can be too fast to stay in that state, and can eject electrons, and in a solid the neighbours change the last few eV.", "method": "All-electron calculations in PySCF, spin-unrestricted, with scalar relativity (spin-free X2C), Gaussian nuclei, density fitting and no spin–orbit coupling. The basis is Dyall's uncontracted all-electron triple-zeta one, to which we added even-tempered diffuse functions, and d and f functions in its gaps. It has no counterpoise correction. Of the functionals, r²SCAN is the main one, and only ωB97M-V has a term for dispersion.", "search": "At each distance r²SCAN searched the spins and the numbers of filled σ, π, δ and φ orbitals, in the like double-zeta basis, with real orbitals and the symmetry C2v. It moved one electron at a time, tried the neighbouring distances' configurations and orbitals, and tried opposite spins on the two atoms. The other methods ranked up to twelve of its configurations within 2 eV of its lowest, in that basis. Its own lowest few and each of theirs were then run in the triple-zeta basis, where each method gives its lowest. They all start from r²SCAN's orbitals, so they can miss a state that it puts higher or lacks, as where Hartree–Fock would part the two spins further, or slide into another of the same symmetry. No solution's stability was tested, so one may be a saddle point, and too high. For each free atom, up to eight within 2 eV were run in every method. A d-block atom was also run from every high-spin filling of its s and d orbitals, and of their hybrids. Under about 100 eV, Hartree–Fock then made a like search of its own for the pair, and gives the lower of its two results. MP2 and CCSD(T) weren't run on that search's states.", "correlated_methods": "CCSD(T) is unrestricted MP2 in the triple-zeta basis, plus the difference between CCSD(T) and MP2 in the double-zeta one, without its highest empty orbitals. For the pair it's the lowest over the configurations that are lowest in r²SCAN, ωB97M-V or MP2. A run with an amplitude over 0.6 has broken down, and isn't counted, for the pair or for an atom. CCSD(T) also needs the same Hartree–Fock determinant in both bases. So under 100 eV it isn't given where a jump in the difference between their MP2 correlation energies suggests otherwise, as at about 0.2% of points. MP2 and CCSD(T) correlate the outer 29 of the 39 electrons, and are given only at distances where a gap still lies between those and the rest. In MP2 tests of four heavy pairs that freeze shallow shells, that raised the repulsion by up to 4% at 20 to 110 eV, and by up to 16% at a few eV.", "formulas": "ZBL, Kr–C and Molière aren't calculations of this pair. They're the general screened Coulomb formulas that simulators of sputtering and implantation use, with the last two on Firsov's screening length, as in SDTrimSP's manual (Mutzke et al., report IPP 2019-02).", "numerical_checks": "A sample of 89 pairs was searched again, about twice as widely. Atoms with open d shells are the hardest to search, and there is one such atom in 39 of those pairs, and two in 14. Of the sample's 1845 distances, the second search was over 0.05 eV lower at 5 (at worst by 0.08 eV, for Mg–La at 2.2 Å, or 4% of its energy of 2.11 eV), and the first at 4 (at worst by 0.12 eV, for Br–Zr at 2 Å, or 7.1% of its energy of -1.67 eV). At 24 test geometries of 12 pairs, a much finer grid, exact integrals on the same density, and dropping fewer nearly dependent functions each moved r²SCAN's repulsion by at most 0.004 eV, and at most 0.7%.", "lab_check": "This sort of pair hasn't been checked against measurements, which we have only for pairs of noble gases. Pairs of noble gases missed our check against 26 curves of 14 pairs, which were fitted to the scattering of fast beams between 1954 and 1974, and mostly come from one review (Leonas, Sov. Phys. Usp. 15, 266 (1973)). At the middles of those curves, from 0.4 to 78 eV, r²SCAN's closest approach is off by a mean 5.4% (the mark was 5%, the signed mean is +3.7% and the worst 13%), CCSD(T)'s by 5.4% and the ZBL formula's by 9.7%. In its changes between pairs, of a mean 0.61 Å, r²SCAN is off by 21% (the mark was a third), with the right sign in 219 of the 222 over 0.1 Å.", "free_atoms_in_r²SCAN": {"B": {"spin": 1, "highest_filled_level_eV": -4.58}, "Se": {"spin": 2, "highest_filled_level_eV": -5.98}}, "energies_eV": [{"distance_Å": 0.1, "r²SCAN": 11781.3, "LDA": 11775.0, "PBE0": 11780.3, "ωB97M-V": 11782.1, "Hartree–Fock": 11784.7, "MP2": 11781.8, "CCSD(T)": 11782.0, "ZBL": 11867.0, "Kr–C": 11976.9, "Molière": 11441.9}, {"distance_Å": 0.125, "r²SCAN": 8149.4, "LDA": 8143.1, "PBE0": 8148.5, "ωB97M-V": 8150.2, "Hartree–Fock": 8152.5, "MP2": 8149.9, "CCSD(T)": 8150.0, "ZBL": 8231.5, "Kr–C": 8298.0, "Molière": 7942.0}, {"distance_Å": 0.15, "r²SCAN": 5880.7, "LDA": 5875.0, "PBE0": 5879.9, "ωB97M-V": 5881.2, "Hartree–Fock": 5883.0, "MP2": 5880.5, "CCSD(T)": 5880.6, "ZBL": 5993.7, "Kr–C": 6046.6, "Molière": 5796.0}, {"distance_Å": 0.2, "r²SCAN": 3349.9, "LDA": 3345.1, "PBE0": 3349.4, "ωB97M-V": 3350.3, "Hartree–Fock": 3351.3, "MP2": 3349.1, "CCSD(T)": 3349.2, "ZBL": 3490.4, "Kr–C": 3545.6, "Molière": 3416.9}, {"distance_Å": 0.25, "r²SCAN": 2105.6, "LDA": 2100.7, "PBE0": 2105.2, "ωB97M-V": 2106.1, "Hartree–Fock": 2107.4, "MP2": 2104.9, "CCSD(T)": 2105.1, "ZBL": 2205.0, "Kr–C": 2265.8, "Molière": 2209.9}, {"distance_Å": 0.3, "r²SCAN": 1430.3, "LDA": 1425.1, "PBE0": 1430.1, "ωB97M-V": 1431.2, "Hartree–Fock": 1433.7, "MP2": 1430.4, "CCSD(T)": 1430.8, "ZBL": 1470.7, "Kr–C": 1530.9, "Molière": 1522.8}, {"distance_Å": 0.35, "r²SCAN": 1016.3, "LDA": 1011.0, "PBE0": 1016.6, "ωB97M-V": 1017.6, "Hartree–Fock": 1022.3, "MP2": 1017.5, "CCSD(T)": 1018.3, "ZBL": 1020.9, "Kr–C": 1075.6, "Molière": 1098.3}, {"distance_Å": 0.4, "r²SCAN": 726.1, "LDA": 721.6, "PBE0": 726.3, "ωB97M-V": 727.1, "Hartree–Fock": 731.0, "MP2": 726.7, "CCSD(T)": 727.5, "ZBL": 731.0, "Kr–C": 778.2, "Molière": 819.1}, {"distance_Å": 0.45, "r²SCAN": 521.7, "LDA": 518.0, "PBE0": 521.8, "ωB97M-V": 522.4, "Hartree–Fock": 525.2, "MP2": 521.6, "CCSD(T)": 522.4, "ZBL": 536.8, "Kr–C": 576.1, "Molière": 626.4}, {"distance_Å": 0.5, "r²SCAN": 380.8, "LDA": 377.6, "PBE0": 380.9, "ωB97M-V": 381.4, "Hartree–Fock": 383.8, "MP2": 380.5, "CCSD(T)": 381.2, "ZBL": 402.5, "Kr–C": 434.6, "Molière": 488.3}, {"distance_Å": 0.6, "r²SCAN": 214.7, "LDA": 212.1, "PBE0": 214.9, "ωB97M-V": 215.3, "Hartree–Fock": 217.5, "MP2": 214.4, "CCSD(T)": 215.2, "ZBL": 237.8, "Kr–C": 258.8, "Molière": 309.1}, {"distance_Å": 0.7, "r²SCAN": 129.6, "LDA": 127.3, "PBE0": 129.8, "ωB97M-V": 130.1, "Hartree–Fock": 132.5, "MP2": 129.4, "CCSD(T)": 130.2, "ZBL": 147.9, "Kr–C": 161.7, "Molière": 203.1}, {"distance_Å": 0.8, "r²SCAN": 81.45, "LDA": 79.39, "PBE0": 81.65, "ωB97M-V": 81.93, "Hartree–Fock": 84.37, "MP2": 81.38, "CCSD(T)": 82.04, "ZBL": 95.52, "Kr–C": 104.9, "Molière": 136.9}, {"distance_Å": 0.9, "r²SCAN": 51.11, "LDA": 49.28, "PBE0": 51.29, "ωB97M-V": 51.54, "Hartree–Fock": 53.93, "MP2": 51.07, "CCSD(T)": 51.72, "ZBL": 63.55, "Kr–C": 70.02, "Molière": 93.88}, {"distance_Å": 1.0, "r²SCAN": 30.7, "LDA": 29.07, "PBE0": 30.86, "ωB97M-V": 31.11, "Hartree–Fock": 33.35, "MP2": 30.66, "CCSD(T)": 31.31, "ZBL": 43.29, "Kr–C": 47.87, "Molière": 65.25}, {"distance_Å": 1.1, "r²SCAN": 16.86, "LDA": 15.43, "PBE0": 17.02, "ωB97M-V": 17.26, "Hartree–Fock": 19.34, "MP2": 16.82, "CCSD(T)": 17.46, "ZBL": 30.06, "Kr–C": 33.35, "Molière": 45.83}, {"distance_Å": 1.2, "r²SCAN": 7.697, "LDA": 6.434, "PBE0": 7.866, "ωB97M-V": 8.112, "Hartree–Fock": 10.02, "MP2": 7.679, "CCSD(T)": 8.283, "ZBL": 21.23, "Kr–C": 23.59, "Molière": 32.47}, {"distance_Å": 1.3, "r²SCAN": 1.828, "LDA": 0.706, "PBE0": 2.011, "ωB97M-V": 2.268, "Hartree–Fock": 4.043, "MP2": 1.846, "CCSD(T)": 2.41, "ZBL": 15.21, "Kr–C": 16.89, "Molière": 23.16}, {"distance_Å": 1.4, "r²SCAN": -1.769, "LDA": -2.787, "PBE0": -1.574, "ωB97M-V": -1.301, "Hartree–Fock": 0.372, "MP2": -1.713, "CCSD(T)": -1.193, "ZBL": 11.04, "Kr–C": 12.21, "Molière": 16.62}, {"distance_Å": 1.5, "r²SCAN": -3.836, "LDA": -4.781, "PBE0": -3.63, "ωB97M-V": -3.338, "Hartree–Fock": -1.732, "MP2": -3.737, "CCSD(T)": -3.266, "ZBL": 8.111, "Kr–C": 8.9, "Molière": 11.99}], "closest_approach": {"about": "The turning point of a head-on collision with that energy in the centre-of-mass frame, by interpolating each method's energies.", "values": [{"energy_eV": 1, "distance_Å": {"r²SCAN": 1.319, "LDA": 1.293, "PBE0": 1.323, "ωB97M-V": 1.33, "Hartree–Fock": 1.379, "MP2": 1.32, "CCSD(T)": 1.333, "ZBL": 2.287, "Kr–C": 2.239, "Molière": 2.299}, "formulas'_errors_in_%_of_r²SCAN's_distance": {"ZBL": 73.4, "Kr–C": 69.8, "Molière": 74.3}, "of_the_methods_but_Hartree–Fock": {"spread_in_%_of_r²SCAN's_distance": 3.0, "against_ZBL": "all stop the atoms closer together"}}, {"energy_eV": 3, "distance_Å": {"r²SCAN": 1.276, "LDA": 1.254, "PBE0": 1.279, "ωB97M-V": 1.284, "Hartree–Fock": 1.324, "MP2": 1.276, "CCSD(T)": 1.287, "ZBL": 1.849, "Kr–C": 1.859, "Molière": 1.938}, "formulas'_errors_in_%_of_r²SCAN's_distance": {"ZBL": 45.0, "Kr–C": 45.7, "Molière": 51.9}, "of_the_methods_but_Hartree–Fock": {"spread_in_%_of_r²SCAN's_distance": 2.6, "against_ZBL": "all stop the atoms closer together"}}, {"energy_eV": 10, "distance_Å": {"r²SCAN": 1.17, "LDA": 1.155, "PBE0": 1.172, "ωB97M-V": 1.175, "Hartree–Fock": 1.2, "MP2": 1.17, "CCSD(T)": 1.178, "ZBL": 1.432, "Kr–C": 1.463, "Molière": 1.556}, "formulas'_errors_in_%_of_r²SCAN's_distance": {"ZBL": 22.3, "Kr–C": 25.0, "Molière": 33.0}, "of_the_methods_but_Hartree–Fock": {"spread_in_%_of_r²SCAN's_distance": 1.9, "against_ZBL": "all stop the atoms closer together"}}, {"energy_eV": 30, "distance_Å": {"r²SCAN": 1.004, "LDA": 0.994, "PBE0": 1.005, "ωB97M-V": 1.007, "Hartree–Fock": 1.021, "MP2": 1.004, "CCSD(T)": 1.008, "ZBL": 1.101, "Kr–C": 1.13, "Molière": 1.223}, "formulas'_errors_in_%_of_r²SCAN's_distance": {"ZBL": 9.6, "Kr–C": 12.5, "Molière": 21.8}, "of_the_methods_but_Hartree–Fock": {"spread_in_%_of_r²SCAN's_distance": 1.3, "against_ZBL": "all stop the atoms closer together"}}, {"energy_eV": 100, "distance_Å": {"r²SCAN": 0.755, "LDA": 0.751, "PBE0": 0.756, "ωB97M-V": 0.756, "Hartree–Fock": 0.762, "MP2": 0.755, "CCSD(T)": 0.757, "ZBL": 0.789, "Kr–C": 0.811, "Molière": 0.883}, "formulas'_errors_in_%_of_r²SCAN's_distance": {"ZBL": 4.5, "Kr–C": 7.4, "Molière": 16.9}, "of_the_methods_but_Hartree–Fock": {"spread_in_%_of_r²SCAN's_distance": 0.8, "against_ZBL": "all stop the atoms closer together"}}, {"energy_eV": 300, "distance_Å": {"r²SCAN": 0.54, "LDA": 0.538, "PBE0": 0.54, "ωB97M-V": 0.54, "Hartree–Fock": 0.542, "MP2": 0.54, "CCSD(T)": 0.54, "ZBL": 0.554, "Kr–C": 0.57, "Molière": 0.607}, "formulas'_errors_in_%_of_r²SCAN's_distance": {"ZBL": 2.7, "Kr–C": 5.6, "Molière": 12.4}, "of_the_methods_but_Hartree–Fock": {"spread_in_%_of_r²SCAN's_distance": 0.4, "against_ZBL": "all stop the atoms closer together"}}, {"energy_eV": 1000, "distance_Å": {"r²SCAN": 0.3524, "LDA": 0.3516, "PBE0": 0.3524, "ωB97M-V": 0.3526, "Hartree–Fock": 0.3533, "MP2": 0.3526, "CCSD(T)": 0.3527, "ZBL": 0.353, "Kr–C": 0.3609, "Molière": 0.3654}, "formulas'_errors_in_%_of_r²SCAN's_distance": {"ZBL": 0.2, "Kr–C": 2.4, "Molière": 3.7}, "of_the_methods_but_Hartree–Fock": {"spread_in_%_of_r²SCAN's_distance": 0.3, "against_ZBL": "all stop the atoms closer together"}}, {"energy_eV": 3000, "distance_Å": {"r²SCAN": 0.2111, "LDA": 0.2109, "PBE0": 0.2111, "ωB97M-V": 0.2111, "Hartree–Fock": 0.2112, "MP2": 0.2111, "CCSD(T)": 0.2111, "ZBL": 0.2157, "Kr–C": 0.2178, "Molière": 0.214}, "formulas'_errors_in_%_of_r²SCAN's_distance": {"ZBL": 2.2, "Kr–C": 3.2, "Molière": 1.4}, "of_the_methods_but_Hartree–Fock": {"spread_in_%_of_r²SCAN's_distance": 0.1, "against_ZBL": "all stop the atoms closer together"}}]}, "momentum_transfer_cross_section": {"about": "The classical scattering integral of 1 − cos θ over the impact area, at that energy in the centre-of-mass frame, by our own quadrature. A calculated curve counts only where it's positive, so the pair's attraction is left out. The nuclear stopping is the energy that the moving atom loses to one at rest, integrated over the impact area, and so is that area times half its loss in a head-on collision. It's for the elements' mean masses, and leaves out electronic stopping.", "values": [{"energy_eV": 100, "area_Å²": {"r²SCAN": 2.23, "LDA": 2.2, "PBE0": 2.23, "ωB97M-V": 2.24, "Hartree–Fock": 2.28, "MP2": 2.23, "CCSD(T)": 2.24, "ZBL": 2.43, "Kr–C": 2.57, "Molière": 3.05}, "formulas'_errors_in_%_of_r²SCAN's_area": {"ZBL": 8.9, "Kr–C": 15.3, "Molière": 36.8}, "nuclear_stopping": {"B on Se": {"energy_in_the_laboratory_eV": 114, "eV_Å²": {"r²SCAN": 53.7, "ZBL": 58.5}}, "Se on B": {"energy_in_the_laboratory_eV": 831, "eV_Å²": {"r²SCAN": 393.0, "ZBL": 428.0}}}}, {"energy_eV": 300, "area_Å²": {"r²SCAN": 1.19, "LDA": 1.18, "PBE0": 1.19, "ωB97M-V": 1.19, "Hartree–Fock": 1.2, "MP2": 1.18, "CCSD(T)": 1.19, "ZBL": 1.25, "Kr–C": 1.33, "Molière": 1.55}, "formulas'_errors_in_%_of_r²SCAN's_area": {"ZBL": 5.7, "Kr–C": 12.0, "Molière": 30.4}, "nuclear_stopping": {"B on Se": {"energy_in_the_laboratory_eV": 341, "eV_Å²": {"r²SCAN": 85.6, "ZBL": 90.5}}, "Se on B": {"energy_in_the_laboratory_eV": 2492, "eV_Å²": {"r²SCAN": 626.0, "ZBL": 661.0}}}}, {"energy_eV": 1000, "area_Å²": {"r²SCAN": 0.533, "LDA": 0.531, "PBE0": 0.533, "ωB97M-V": 0.533, "Hartree–Fock": 0.535, "MP2": 0.533, "CCSD(T)": 0.534, "ZBL": 0.54, "Kr–C": 0.569, "Molière": 0.612}, "formulas'_errors_in_%_of_r²SCAN's_area": {"ZBL": 1.3, "Kr–C": 6.7, "Molière": 14.9}, "nuclear_stopping": {"B on Se": {"energy_in_the_laboratory_eV": 1137, "eV_Å²": {"r²SCAN": 128.0, "ZBL": 130.0}}, "Se on B": {"energy_in_the_laboratory_eV": 8305, "eV_Å²": {"r²SCAN": 938.0, "ZBL": 950.0}}}}, {"energy_eV": 3000, "area_Å²": {"r²SCAN": 0.213, "LDA": 0.213, "PBE0": 0.213, "ωB97M-V": 0.213, "Hartree–Fock": 0.214, "MP2": 0.213, "CCSD(T)": 0.213, "ZBL": 0.219, "Kr–C": 0.226, "Molière": 0.226}, "formulas'_errors_in_%_of_r²SCAN's_area": {"ZBL": 2.7, "Kr–C": 6.2, "Molière": 5.9}, "nuclear_stopping": {"B on Se": {"energy_in_the_laboratory_eV": 3411, "eV_Å²": {"r²SCAN": 154.0, "ZBL": 158.0}}, "Se on B": {"energy_in_the_laboratory_eV": 24916, "eV_Å²": {"r²SCAN": 1130.0, "ZBL": 1160.0}}}}]}, "electronic_states": {"about": "In r²SCAN. The screening is the energy as a share of the bare nuclei's repulsion. The spin is the excess of electrons with one spin over those with the other, or 2S. Where S² is well over S(S + 1), the determinant mixes several spin states, and its spin needn't be the true ground state's. Other methods' spins are given where their lowest configuration's differs. A dipole is positive if the second atom's end is. The next configuration's energy is over the lowest's, and is given only where one that was run lies within 1 eV. It has to differ in its numbers of σ, π, δ or φ electrons, or of doubly filled orbitals.", "values": [{"distance_Å": 0.1, "screening": 0.481, "electrons": "19 σ, 16 π, 4 δ", "spin": 1, "S²": 0.75, "highest_filled_level_eV": -2.83, "dipole_D": 1.72, "starts_tried": 12}, {"distance_Å": 0.125, "screening": 0.416, "electrons": "19 σ, 16 π, 4 δ", "spin": 1, "S²": 0.75, "highest_filled_level_eV": -2.7, "dipole_D": 1.52, "starts_tried": 8}, {"distance_Å": 0.15, "screening": 0.36, "electrons": "19 σ, 16 π, 4 δ", "spin": 1, "S²": 0.75, "highest_filled_level_eV": -2.65, "dipole_D": 1.22, "next_configuration_eV": 0.94, "starts_tried": 8}, {"distance_Å": 0.2, "screening": 0.274, "electrons": "19 σ, 16 π, 4 δ", "spin": 1, "S²": 0.76, "highest_filled_level_eV": -2.64, "dipole_D": 0.65, "next_configuration_eV": 0.56, "starts_tried": 8}, {"distance_Å": 0.25, "screening": 0.215, "electrons": "19 σ, 16 π, 4 δ", "spin": 1, "S²": 0.76, "highest_filled_level_eV": -2.69, "dipole_D": 0.5, "next_configuration_eV": 0.34, "starts_tried": 12}, {"distance_Å": 0.3, "screening": 0.175, "electrons": "19 σ, 16 π, 4 δ", "spin": 1, "S²": 0.76, "highest_filled_level_eV": -2.71, "dipole_D": 0.48, "next_configuration_eV": 0.23, "starts_tried": 12}, {"distance_Å": 0.35, "screening": 0.145, "electrons": "19 σ, 16 π, 4 δ", "spin": 1, "S²": 0.75, "highest_filled_level_eV": -2.42, "dipole_D": -1.01, "next_configuration_eV": 0.4, "starts_tried": 8}, {"distance_Å": 0.4, "screening": 0.119, "electrons": "19 σ, 16 π, 4 δ", "spin": 1, "S²": 0.75, "highest_filled_level_eV": -2.24, "dipole_D": -1.78, "next_configuration_eV": 0.61, "starts_tried": 8}, {"distance_Å": 0.45, "screening": 0.0959, "electrons": "19 σ, 16 π, 4 δ", "spin": 1, "S²": 0.75, "highest_filled_level_eV": -2.25, "dipole_D": -0.88, "next_configuration_eV": 0.65, "starts_tried": 8}, {"distance_Å": 0.5, "screening": 0.0778, "electrons": "19 σ, 16 π, 4 δ", "spin": 1, "S²": 0.75, "highest_filled_level_eV": -2.23, "dipole_D": -0.65, "next_configuration_eV": 0.6, "starts_tried": 8}, {"distance_Å": 0.6, "screening": 0.0526, "electrons": "19 σ, 16 π, 4 δ", "spin": 1, "S²": 0.75, "highest_filled_level_eV": -2.18, "dipole_D": -0.49, "next_configuration_eV": 0.53, "starts_tried": 6}, {"distance_Å": 0.7, "screening": 0.0371, "electrons": "19 σ, 16 π, 4 δ", "spin": 1, "S²": 0.75, "highest_filled_level_eV": -2.28, "dipole_D": 0.34, "next_configuration_eV": 0.86, "starts_tried": 6}, {"distance_Å": 0.8, "screening": 0.0266, "electrons": "19 σ, 16 π, 4 δ", "spin": 1, "S²": 0.76, "highest_filled_level_eV": -2.83, "dipole_D": 1.28, "starts_tried": 6}, {"distance_Å": 0.9, "screening": 0.0188, "electrons": "19 σ, 16 π, 4 δ", "spin": 1, "S²": 0.75, "highest_filled_level_eV": -3.91, "dipole_D": 1.38, "starts_tried": 6}, {"distance_Å": 1.0, "screening": 0.0125, "electrons": "19 σ, 16 π, 4 δ", "spin": 1, "S²": 0.75, "highest_filled_level_eV": -4.99, "dipole_D": 1.09, "starts_tried": 5}, {"distance_Å": 1.1, "screening": 0.00758, "electrons": "19 σ, 16 π, 4 δ", "spin": 1, "S²": 0.76, "highest_filled_level_eV": -5.76, "dipole_D": 0.85, "starts_tried": 5}, {"distance_Å": 1.2, "screening": 0.00377, "electrons": "19 σ, 16 π, 4 δ", "spin": 1, "S²": 0.76, "highest_filled_level_eV": -6.25, "dipole_D": 0.67, "starts_tried": 5}, {"distance_Å": 1.3, "screening": 0.000971, "electrons": "19 σ, 16 π, 4 δ", "spin": 1, "S²": 0.76, "highest_filled_level_eV": -6.61, "dipole_D": 0.49, "starts_tried": 5}, {"distance_Å": 1.4, "screening": -0.00101, "electrons": "19 σ, 16 π, 4 δ", "spin": 1, "S²": 0.76, "highest_filled_level_eV": -6.89, "dipole_D": 0.29, "starts_tried": 5}, {"distance_Å": 1.5, "screening": -0.00235, "electrons": "19 σ, 16 π, 4 δ", "spin": 1, "S²": 0.77, "highest_filled_level_eV": -7.14, "dipole_D": 0.08, "starts_tried": 5}]}, "convergence_with_the_basis": [{"distance_Å": 0.2, "r²SCAN_eV": {"double_zeta": 3360.5, "triple_zeta": 3349.9, "quadruple_zeta": 3348.9}, "triple_over_quadruple_in_%": 0.0}, {"distance_Å": 0.5, "r²SCAN_eV": {"double_zeta": 382.9, "triple_zeta": 380.8, "quadruple_zeta": 380.6}, "triple_over_quadruple_in_%": 0.0}, {"distance_Å": 1.0, "r²SCAN_eV": {"double_zeta": 31.05, "triple_zeta": 30.7, "quadruple_zeta": 30.64}, "triple_over_quadruple_in_%": 0.2}, {"distance_Å": 1.3, "r²SCAN_eV": {"double_zeta": 1.976, "triple_zeta": 1.828, "quadruple_zeta": 1.81}, "triple_over_quadruple_in_%": 1.0}], "against_VASP": {"about": "How close VASP's PAW files can come. These are other runs than those above: r²SCAN without spin and with Fermi smearing of 0.3 eV, for the pair and its atoms, so that both codes treat spin and occupations alike. The values are free energies. VASP had its PBE-made files, a cubic box of 11 Å and the stated cutoff. Its error is against PySCF with all electrons, and includes those of its frozen cores, its overlapping spheres, its cutoff and its box, and that of PySCF's basis. The box's reached 3.5% in tests with Cs, at 3 eV. VASP's error is given as a percentage only where the all-electron repulsion is over 3 eV. A null is a run that didn't converge or finish, as VASP's may not where its spheres overlap far.", "values": [{"distance_Å": 0.6, "all_electrons_eV": 214.3, "VASP_eV": {"B and Se at 400 eV": 161.7, "B_h_GW and Se_sv_GW at 900 eV": 151.8}, "error_in_%": {"B and Se at 400 eV": -24.6, "B_h_GW and Se_sv_GW at 900 eV": -29.2}}, {"distance_Å": 0.7, "all_electrons_eV": 129.3, "VASP_eV": {"B and Se at 400 eV": 112.1, "B_h_GW and Se_sv_GW at 900 eV": 113.0}, "error_in_%": {"B and Se at 400 eV": -13.3, "B_h_GW and Se_sv_GW at 900 eV": -12.6}}, {"distance_Å": 0.8, "all_electrons_eV": 81.3, "VASP_eV": {"B and Se at 400 eV": 76.66, "B_h_GW and Se_sv_GW at 900 eV": 76.15}, "error_in_%": {"B and Se at 400 eV": -5.7, "B_h_GW and Se_sv_GW at 900 eV": -6.3}}, {"distance_Å": 0.9, "all_electrons_eV": 51.11, "VASP_eV": {"B and Se at 400 eV": 50.52, "B_h_GW and Se_sv_GW at 900 eV": 49.84}, "error_in_%": {"B and Se at 400 eV": -1.2, "B_h_GW and Se_sv_GW at 900 eV": -2.5}}, {"distance_Å": 1.0, "all_electrons_eV": 30.85, "VASP_eV": {"B and Se at 400 eV": 31.35, "B_h_GW and Se_sv_GW at 900 eV": 30.7}, "error_in_%": {"B and Se at 400 eV": 1.6, "B_h_GW and Se_sv_GW at 900 eV": -0.5}}, {"distance_Å": 1.1, "all_electrons_eV": 17.11, "VASP_eV": {"B and Se at 400 eV": 17.68, "B_h_GW and Se_sv_GW at 900 eV": 17.12}, "error_in_%": {"B and Se at 400 eV": 3.3, "B_h_GW and Se_sv_GW at 900 eV": 0.1}}, {"distance_Å": 1.2, "all_electrons_eV": 7.987, "VASP_eV": {"B and Se at 400 eV": 8.353, "B_h_GW and Se_sv_GW at 900 eV": 7.992}, "error_in_%": {"B and Se at 400 eV": 4.6, "B_h_GW and Se_sv_GW at 900 eV": 0.1}}, {"distance_Å": 1.3, "all_electrons_eV": 2.138, "VASP_eV": {"B and Se at 400 eV": 2.312, "B_h_GW and Se_sv_GW at 900 eV": 2.129}}, {"distance_Å": 1.4, "all_electrons_eV": -1.456, "VASP_eV": {"B and Se at 400 eV": -1.389, "B_h_GW and Se_sv_GW at 900 eV": -1.469}}, {"distance_Å": 1.5, "all_electrons_eV": -3.53, "VASP_eV": {"B and Se at 400 eV": -3.509, "B_h_GW and Se_sv_GW at 900 eV": -3.545}}, {"distance_Å": 1.6, "all_electrons_eV": -4.604, "VASP_eV": {"B and Se at 400 eV": -4.601, "B_h_GW and Se_sv_GW at 900 eV": -4.616}}, {"distance_Å": 1.8, "all_electrons_eV": -5.079, "VASP_eV": {"B and Se at 400 eV": -5.09, "B_h_GW and Se_sv_GW at 900 eV": -5.088}}]}, "run_times": ["a free atom's levels in PySCF, in r²SCAN and then Hartree–Fock, to choose its frozen core, 2 runs (1 atoms): 2 to 7 s each on 16 vCPUs (AMD EPYC).", "all-electron runs of a free atom in PySCF: a search of its configurations in r²SCAN, and then LDA, PBE0, ωB97M-V, Hartree–Fock, MP2 and CCSD(T), 2 runs (1 atoms): 6 to 38 s each on 16 vCPUs (AMD EPYC, Intel Xeon).", "all-electron runs of the pair at each distance in PySCF: a search of its configurations in r²SCAN, and then LDA, PBE0, ωB97M-V, Hartree–Fock, MP2 and CCSD(T) (2 atoms): 1,890 s on 16 vCPUs (AMD EPYC).", "a search of the pair's configurations, in all-electron Hartree–Fock in PySCF (2 atoms): 59 s on 16 vCPUs (Intel Xeon).", "all-electron r²SCAN single points without spin in PySCF, of the pair and its atoms (2 atoms): 37 s on 16 vCPUs (AMD EPYC)."]}